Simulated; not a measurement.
{"formula": "Ti8Sn4ON3", "space_group": "P-3m1", "property": "Mössbauer parameters", "of": {"nucleus": "119Sn"}, "method": {"name": "r²SCAN", "program": "dft", "known_error": "In our tests its isomer shifts missed 27 measured ones by 0.12 mm/s on average, and its splittings were typically a quarter off, and too large for tin(II)."}, "notes": ["The parameters are for atoms at rest. Velocities are for the γ ray of 23.87 keV. The splitting has the sign of eQVzz, for the excited level's tabulated quadrupole moment Q of −132 mb (Stone, IAEA, INDC(NDS)-0833, 2021). A site's number counts its element's sites in the structure's order.", "The isomer shift is against CaSnO₃ or SnO₂, from the density at the nucleus by a straight line that is fitted to the measured shifts of 27 sites. How well it ranks similar crystals hasn't been tested.", "Spin–orbit coupling is left out, which can move the gradients at and beside Sn. In our tests it moved some heavy elements' by next to nothing, and Bi's in Bi₂Se₃ by over half."], "structure": {"cell": {"a": 3.161, "c": 26.771}, "sites": [["Ti", "2d", "1/3", "2/3", 0.0402], ["Ti", "2d", "1/3", "2/3", 0.2105], ["Ti", "2d", "1/3", "2/3", 0.539], ["Ti", "2d", "1/3", "2/3", 0.7111], ["Sn", "2d", "1/3", "2/3", 0.3749], ["Sn", "2d", "1/3", "2/3", 0.8755], ["O", "1a", 0, 0, 0], ["N", "1b", 0, 0, 0.5], ["N", "2c", 0, 0, 0.2498]], "relaxed_in": "r²SCAN", "starting_structure": "a calculated one, made by putting other elements into a structure from the Materials Project or the Crystallography Open Database and relaxing it with the learned potential PET-OMat"}, "values": {"sites": {"Sn1": {"isomer_shift_mm_per_s": 2.02, "quadrupole_splitting_mm_per_s": 2.31, "Vzz_1e21_V_per_m2": -27.8, "asymmetry": 0, "Vzz_axis": "along c"}, "Sn2": {"isomer_shift_mm_per_s": 1.99, "quadrupole_splitting_mm_per_s": 2.2, "Vzz_1e21_V_per_m2": -26.5, "asymmetry": 0, "Vzz_axis": "along c"}}, "mean_isomer_shift_mm_per_s": 2.01}, "ground_state": {"method": "r²SCAN", "program": "dft", "energy_above_hull_meV_per_atom": 56, "magnetic_order": "none"}, "notes_on_the_results": {"notes": ["By Löwdin's projections, Sn1's valence shell holds 1.45 s and 2.96 p electrons, of which the p orbital along the axis of Vzz holds 1.26 electrons, and the two across it 0.85 each on average; Sn2's valence shell holds 1.43 s and 2.95 p electrons, of which the p orbital along the axis of Vzz holds 1.25 electrons, and the two across it 0.85 each on average. These counts move charge from anions to cations, so they compare only between sites with like neighbours, and to about 0.03 electron. In our tests such counts followed large changes of a gradient, but not always those of about 10%. In a few test crystals an s electron was worth about +3.6 mm/s of shift, and a p electron −0.4."]}, "run_times": {"this_property": ["r²SCAN single point with electric field gradients, 2 runs (16 atoms): 13 s (512 k-points) and 22 s (882 k-points) on 16 vCPUs (AMD EPYC).", "r²SCAN single point (16 atoms, 512 k-points): 16 s on 16 vCPUs (AMD EPYC).", "Together these used 14 vCPU-minutes."]}}